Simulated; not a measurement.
{"formula": "Si2ON2", "space_group": "Cmc2_1", "property": "point defect", "of": {"defect": "B on Si's site"}, "method": {"name": "HSE06 supercell at one k-point, with the atoms relaxed from where r²SCAN left them after a search in PBEsol, and corrected for its size, with r²SCAN's changes of energy in a larger supercell of 160 atoms", "program": "VASP 6.6.1, with our DFT code for the band gap and the permittivities, and pydefect 0.10.1 for the correction", "known_error": "Only two deep acceptors' levels were checked, which were 0.06 and 0.13 eV deeper than measured; it binds localised holes less deeply than our study in r²SCAN, by up to 2 eV in the widest gaps; those tests had no larger supercell and no relaxation in the hybrid. This method failed a later check on impurities of many sorts, though it would have passed without the cases in Ge. It missed 11 of 52 measured levels, and we allowed at most a fifth. With each missed one put at a band edge, it was off by 17% of the gap on average, and a guess of mid-gap by 24%. That leaves out 54 more, which it hadn't settled or hadn't been run for. Of the 33 in hosts other than Ge it missed 2, and was off by 9%, against that guess's 24%."}, "notes": ["Charges from +1 to −1 were calculated, in a supercell of 80 atoms whose images lie 10.5 Å apart. There, at one mean-value k-point, away from Γ, VASP relaxed 18 defect structures with PBEsol, and then, with r²SCAN, the best at each charge that the defect held. A relaxation stops, often at its first step in the second functional, once it is predicted to gain under 4 meV more in the first or 8 meV in the second, and that gain is counted. One that runs out of steps may have up to 50 meV left. The size correction (after Kumagai and Oba) uses a static permittivity of 5.3 to 6.4 by axis.", "VASP then relaxed the perfect cell and four of the defect's structures in HSE06, on the same lattice. The perfect cell's atoms moved by up to 0.03 Å, which gained 0.02 eV, and the defect's structures were given the same moves beforehand. The valence-band top is the perfect cell's highest level, moved by r²SCAN's step from its k-point to the true top. The gap of 6.59 eV is HSE06's by our DFT code on r²SCAN's structure, less the 0.02 eV by which relaxing narrowed it at the cell's k-point.", "Each charge's spin was chosen at a k-point that splits degenerate levels, and in PBEsol unless another came close there, so a higher one may be the true one. Only the nearest neighbours are listed, so longer bonds may be left out.", "The remaining notes are on the crystal's structure and ground state.", "The gap in r²SCAN is typically 20 to 30% too narrow, by our tests."], "caution": "Some of these results are doubtful; see the notes after them.", "structure": {"cell": {"a": 8.885, "b": 5.501, "c": 4.856}, "sites": [["Si", "8b", 0.1768, 0.1506, 0], ["O", "4a", 0, 0.2108, 0.0513], ["N", "8b", 0.2183, 0.1241, 0.6552]], "relaxed_in": "r²SCAN", "starting_structure": "a measured one from the Crystallography Open Database"}, "values": {"host_band_gap_eV": 6.59, "stable_charges": [1, 0, -1], "further_charges_may_be_stable": true, "transition_levels": [{"charges": "+1/0", "above_valence_band_eV": 0.17, "below_conduction_band_eV": 6.42}, {"charges": "0/-1", "above_valence_band_eV": 1.06, "below_conduction_band_eV": 5.53}], "capture_of_a_carrier": {"charge_before": 0, "captures": "electron", "zero_phonon_line_eV": 5.53, "relaxation_energy_eV": 1.04, "mean_phonon_energy_meV": 103, "huang_rhys_factor": 10.1, "classical_barrier_to_nonradiative_capture_eV": 4.84, "emission_peak_if_radiative_eV": 4.49, "emission_width_at_300_K_eV": 0.78}}, "ground_state": {"method": "r²SCAN", "program": "our DFT code", "energy_above_hull_meV_per_atom": 0, "magnetic_order": "none"}, "notes_on_the_results": {"notes": ["With r²SCAN, VASP also relaxed the states that are stable or nearly so in a larger supercell, of 160 atoms whose images lie 13.2 Å apart, and corrected them likewise. That changed their energies by 0.00 eV at 0 and −0.02 eV at −1. HSE06 wasn't run in that cell, and its energies at those charges are given the same changes.", "As the Fermi level rises through the gap, the defect's charge goes from +1 to 0, then −1. (+1/0) lies 0.17 eV above the valence-band top and 6.42 eV below the conduction-band bottom. (0/−1) lies 1.06 eV above the valence-band top and 5.53 eV below the conduction-band bottom.", "Counting from the valence-band top, the study from r²SCAN's energies, in HSE06's gap of 6.61 eV on r²SCAN's structure, has (0/−1) at 1.69 eV. That study's energy at a charge of 0 isn't plain r²SCAN's, whose self-interaction tends to spread a carrier. The trapped hole's energy is taken from its orbital, as calculated in the same structure without that carrier.", "At a charge of −1, it has 1 O at 1.48 Å and 3 N at 1.60 Å, where Si had 1 O at 1.62 Å and 3 N at 1.72 Å. At a charge of 0, with one unpaired electron and 72% of the atoms' spin on one N, it has 1 O at 1.46 Å and 3 N at 1.57 to 1.69 Å, where Si had 1 O at 1.62 Å and 3 N at 1.72 Å. At a charge of +1, with two unpaired electrons and 68% of the atoms' spin on two N, it has 1 O at 1.42 Å and 3 N at 1.56 to 1.66 Å, where Si had 1 O at 1.62 Å and 3 N at 1.72 Å.", "The defect's own relaxation in HSE06 gained 0.25 eV at +1, 0.01 eV at 0 and 0.01 eV at −1. With self-interaction taken out, the study in r²SCAN traps a hole 1.69 eV from the valence-band top, at a charge of 0. Methods can differ by half an eV or more on such a carrier, even on one structure.", "At a charge of 0 the defect can capture an electron from the conduction-band bottom, which frees 5.53 eV. The atoms then move, by 1.1 amu^½ Å in mass-weighted distance, and give 1.04 eV to phonons, so the emission peaks at 4.49 eV. Of that relaxation, 0.30 eV is the correction for the cell's size, mostly for the ions' polarisation beyond it. The motion and its forces are only those within the cell. By the forces that set off that motion, the phonons' mean energy is 103 meV, and so the Huang–Rhys factor is 10. That makes the band 0.77 eV wide at half its height in the cold, and 0.78 eV at 300 K. The two states' parabolas cross 4.8 eV up, which is the classical barrier to capture without light. Any error in HSE06's gap passes into these energies. Stiff modes rule the phonons' mean energy, so the Huang–Rhys factor is a lower bound. In our one test, HSE06 put the emission of C in GaN 0.6 eV too low.", "No starting structure put a second hole into the first one's distortion, so a state with two may lie lower than any here, which would deepen its level or add one.", "HSE06 often makes so wide a gap too narrow, by a few tenths of an eV or, in the widest, by over 2 eV, so levels may lie further from one edge or both than is given, and one just inside the true gap may be missed.", "The functionals r²SCAN, HSE06 and DD-RSH-CAM agree that this defect can turn negative (an acceptor level), but not on whether it can also turn positive (a donor level): in r²SCAN it is stable at a charge of 0 and −1; in HSE06 and DD-RSH-CAM at +1, 0 and −1. A level counts here however deep it is, and needn't dope the crystal. In r²SCAN a state at a disputed charge isn't counted, so that difference may not be real. Further charges may be stable in each. Of the levels that can be compared, (+1/0) differs most: HSE06 and DD-RSH-CAM put it 3% and 16% of the way up their gaps, and differ by 13% of the gap. These results aren't independent: each hybrid starts from r²SCAN's structures and spins and tries no other charge, and r²SCAN takes HSE06's band edges.", "Across a series of dopants on Si's site in this crystal, r²SCAN, HSE06 and DD-RSH-CAM mostly agree on the trend of the levels that all three give as values. Among 9 dopants, 36 pairs of those levels have the same charges and lie at least 5% of the gap apart in some functional, and all three put 34 of these pairs in the same order. That leaves out any level that one of them doesn't settle, on which they may agree less. On whether a dopant can turn positive, negative, both or neither anywhere in the gap, they agree for 6 of the 7 whose stable charges all three give."]}, "run_times": {"this_property": ["Our DFT code, r²SCAN single point (10 atoms, 72 k-points): 4 s on 4 vCPUs (AMD EPYC).", "Our DFT code, HSE06 single point with band energies (10 atoms, 60 k-points, bands at 2 k-points): 28 s on 16 vCPUs (AMD EPYC).", "Our DFT code, r²SCAN single point with band energies (10 atoms, 180 k-points, bands at 4 k-points): 5 s on 4 vCPUs (AMD EPYC).", "Our DFT code, r²SCAN DFPT Γ-point phonons, permittivity and Born charges with their ground state (10 atoms, 72 k-points, further k-points of its own for the field's response): 14 s on 16 vCPUs (AMD EPYC).", "pydefect, finite-size charge corrections, 30 runs: 1 to 4 s each on 4 vCPUs, summing to 67 s.", "Its runs, timed or not, include those on the perfect crystal, and the semilocal search for the defect's structures."]}}